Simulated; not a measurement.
{"formula": "CuHTe", "space_group": "P-1", "property": "orbital make-up of the electronic states", "method": {"name": "r²SCAN+rVV10, with Löwdin's projections of the states", "program": "our DFT code", "known_error": "In our tests on 61 crystals, our DFT code and VASP agreed within 0.05 eV on a centre and 1 point on a share nine times in ten, but another choice of orbitals often changes a share by 10 to 60% of itself, and typically moves a centre by 0.1 eV, or by 0.3 for an early metal's d and 0.7 for a metal's p."}, "notes": ["Our DFT code projects the states on free atoms' orbitals, made orthogonal by Löwdin's method, and our own script averages over energy, so counts and shares are approximate.", "A shell's centre is the mean energy of the middle 80% of its filled states, over all its element's atoms, and its marks are the means around their 10% and 90% points. Its count includes its share of the bonds, so a formally empty shell has one too.", "Energies are from the Fermi level, and states are counted down to −12 eV, or −17 for Te 5s and Te 5p. A shell may have gaps between its marks, so its centre is a mean and needn't be a level. Weight in a distant band can pull a mark far out, and the centre too.", "Densities of states are of both spins, and are converged to about 5%, except beside narrow peaks and in dips. Those at the Fermi level are averaged over about 0.1 eV, so beside a steep edge they take in its tail.", "The rest of the states lies in shells that aren't named, such as most elements' outer s, or in no orbital, as between the atoms. Most metals' empty p shells aren't projected on, so their neighbours' counts and shares take in part of that weight.", "These states are calculated without spin–orbit coupling, which would split Te 5p."], "structure": {"cell": {"a": 3.202, "b": 3.99, "c": 9.199, "alpha": 102.53, "beta": 99.82, "gamma": 90.04}, "sites": [["Cu", "2i", 0.2358, 0.235, 0.4705], ["H", "2i", 0.434, 0.9896, 0.0286], ["Te", "2i", 0.1434, 0.6415, 0.2839]], "relaxed_in": "r²SCAN+rVV10", "starting_structure": "a calculated one from the Open Quantum Materials Database"}, "values": {"filled_shells": {"Cu 3d": {"electrons_per_atom": 9.8, "centre_eV": -2.95, "lower_mark_eV": -4.2, "upper_mark_eV": -1.6}, "H 1s": {"electrons_per_atom": 1.0, "centre_eV": -6.45, "lower_mark_eV": -6.9, "upper_mark_eV": -5.4}, "Te 5s": {"electrons_per_atom": 1.9, "centre_eV": -11.53, "lower_mark_eV": -12.8, "upper_mark_eV": -6.3}, "Te 5p": {"electrons_per_atom": 4.4, "centre_eV": -3.24, "lower_mark_eV": -5.8, "upper_mark_eV": -0.7}}, "states_at_the_fermi_level_per_eV_per_atom": 0.22, "mean_states_per_eV_per_atom_in_ranges_from_the_fermi_level": {"−1.5 to 0 eV": 0.45, "−0.3 to 0 eV": 0.23, "0 to 0.3 eV": 0.22, "0 to 1.5 eV": 0.14}, "shares_at_the_fermi_level_percent": {"Te 5p": 71, "Cu 3d": 23, "Te 5s": 2, "the rest": 4}, "states_at_the_fermi_level_per_eV_per_atom_of_its_element": {"Cu 3d": 0.15, "H 1s": 0.002, "Te 5s": 0.015, "Te 5p": 0.46}}, "ground_state": {"method": "r²SCAN+rVV10", "program": "our DFT code", "energy_above_hull_meV_per_atom": 18, "magnetic_order": "none"}, "notes_on_the_results": {"notes": ["Within 1.5 eV of the Fermi level the density of states, per eV and atom and averaged over about 0.1 eV, is highest (0.81) at the lower end of that range. Within 1.5 eV of the Fermi level it is lowest (0.076) at +1.10 eV."]}, "run_times": {"this_property": ["Our DFT code, r²SCAN+rVV10 single point with density of states (6 atoms, 396 k-points, 2,856-point k-mesh for the density of states): 27 s on 16 vCPUs (AMD EPYC)."]}}